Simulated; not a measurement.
{"property": "hyperfine couplings of a paramagnetic defect, as ESR and ENDOR would see them", "host": "rock-salt MgO", "formula": "MgO", "defect": "B on a site of Mg next to Na on a site of Mg", "symbol": "B_Mg–Na_Mg", "charge": 1, "spin_S": "1/2", "method": "Every coupling is calculated by DFT, and not measured, in the plane-wave PAW program VASP 6.6.1 (a patched build), with the tensors as in Szász, Hornos, Marsman and Gali (Phys. Rev. B 88, 075202). Each is under its method's name: the screened hybrid HSE06; DD-PBE0, an unscreened hybrid with a share of 1/ε∞ = 0.333 of exact exchange (with ε∞ from r²SCAN in our DFT code); the meta-GGA r²SCAN; or the GGA PBEsol. With less exact exchange a trapped carrier tends to spread further. The cell has 160 sites, on r²SCAN's lattice from our DFT code, with the Γ point alone, a cutoff of 405 eV and the PAW files B, Mg_pv, Na_pv and O. The starting structure and the spin came from an earlier search over sites, shapes and spins, in r²SCAN and HSE06 in our DFT code. HSE06 relaxed it at that spin, aiming at forces under 0.05 eV/Å. Each method was then made self-consistent at that one structure and spin, from HSE06's orbitals. The contact term includes VASP's perturbative term for the core's polarisation at B and O, which VASP finds with a GGA's potential in every method. It leaves out the frozen core's polarisation at Mg and Na. The calculation is scalar-relativistic, with no spin–orbit coupling, and so has no g shift and no orbital term. It has no vibrations either. Nuclear spins, moments and abundances are from EasySpin's table, after Stone (IAEA INDC(NDS)-0658 and 0650).", "lab_check": "For nuclei other than transition-metal guests' own, the method passed its check against 73 measured couplings of 45 centres: HSE06's median error in a coupling's size was 7%, with 65 within 30%. DD-PBE0's was 7%, r²SCAN's 10% and PBEsol's 19%. HSE06's median error in 16 measured quadrupole couplings' sizes was 8%, and 58 of 71 centres had the point group of their source's model. Signs weren't checked, and many of the measured values were read from abstracts or from others' tables. Another 8 measured centres have no finished calculation.", "known_error": "In tests in HSE06 on a few centres, the largest coupling of the atom with the most spin changed by up to 7% in a cell twice as large (5 centres, in SiC, AlN, Si₃N₄ and HfO₂), by up to 3% with a higher cutoff and finer grids (9 centres), and by under 1% when relaxed further (10). In the first two of those tests, weaker couplings changed by up to 11% and 6%. All of those were at the Γ point. For five more centres in smaller cells of InGaZnO₄, In₂O₃ and ZnO, three of them at a mean-value point, the higher cutoff and finer grids changed none by over 4%. In narrower gaps the spin reaches further, and the errors are larger: for Se⁺ in Si, in PBEsol, 512 sites on a mesh changed the nearest Si's coupling by about 20%, and a weaker one by over a factor of two. Each PAW file was tested on a few small radicals or free ions, against all-electron X2C in PySCF in the same functional, with the coupling's operator by our own code. Each isotope below has VASP's error in a for the worst test with s-like spin, and for the worst with pure p or d spin, whose a comes from polarisation alone, where there was such a test. Those errors are percentages of the all-electron HSE06 value, and a positive one lies on the side away from zero. With p or d spin, much of r²SCAN's and PBEsol's difference from HSE06 in a is this error in the core's treatment, so b and the atoms' spins compare the functionals more fairly. The field gradients weren't tested in that way. Quadrupole couplings of B, Zn, Ga, Ge and In may be somewhat off. Searching 61 defects again, with three times the random moves, found a lower state at 7 of their 183 stable charges (4%).", "definitions": "Couplings are for H = S·A·I, with the state's whole spin S, and include the sign of the isotope's magnetic moment. The isotropic part a is the contact term. The axial part b is half of the dipolar principal value of largest size, so an axial tensor has a + 2b along its axis and a − b across it. At g = 2, 28.0 MHz splits a line by 1 mT. Vzz is the electric field gradient's principal value of largest size, and η is |Vxx − Vyy|/|Vzz|. In the methods other than HSE06, b and Vzz are from the principal values whose axes lie nearest to HSE06's. An atom's spin is the net spin, in electrons, of all the space that is nearer to it than to any other atom, so a vacancy's is shared among its neighbours. The parts by angular momentum are those within its PAW sphere, which misses much of a diffuse orbital and can take in some of a neighbour's. Places are in Å from the defect's middle. They and the axes are in the Cartesian frame of the primitive cell below. A small v is a vacancy.", "structure_in_HSE06": {"in_words": "One Na lies on a 6-fold site of Mg, with 6 O at 2.20 to 2.28 Å. One B lies 0.95 Å from a 6-fold site of Mg, with 3 O at 1.38 to 1.41 Å and 3 Mg at 2.41 to 2.45 Å. Those two atoms are 3.14 Å apart.", "atoms_as_element_x_y_z_spin": ["Na 1.34 0.78 0.27 0.00", "B -1.34 -0.78 -0.27 0.00", "O -0.91 0.46 0.18 0.01", "O -2.58 -1.25 0.17 0.00", "O -0.83 -1.24 -1.49 0.01", "O 1.33 0.78 2.46 0.01", "O 1.32 0.77 -1.94 0.00", "O 1.32 3.00 0.26 0.00", "O 3.57 0.80 0.26 0.00", "O 1.49 -1.49 0.28 0.78", "Mg -2.96 0.91 0.28 0.00", "Mg -2.97 -1.33 -1.95 0.00", "Mg -0.72 0.90 -1.94 0.00", "O -2.85 0.79 -1.84 0.00", "O -0.73 -1.31 2.48 0.02", "O -0.76 -3.56 0.27 0.01"]}, "spin_on_all_atoms_by_element": {"HSE06": {"B": 0.0, "Mg": -0.01, "Na": 0.0, "O": 1.01}, "DD-PBE0": {"B": 0.0, "Mg": -0.01, "Na": 0.0, "O": 1.01}, "r²SCAN": {"B": 0.0, "Mg": -0.01, "Na": 0.0, "O": 1.01}, "PBEsol": {"B": 0.0, "Mg": -0.01, "Na": 0.0, "O": 1.01}}, "isotopes": {"²³Na": {"I": "3/2", "γ/2π_MHz/T": 11.269, "Q_barn": 0.104, "natural_abundance_percent": 100.0, "tests_on_radicals": {"with s-like spin": {"all_electron_a_in_HSE06_MHz": 877, "VASP's_error_percent": {"HSE06": -3, "r²SCAN": -13, "PBEsol": -3}}}}, "¹¹B": {"I": "3/2", "γ/2π_MHz/T": 13.663, "Q_barn": 0.04059, "natural_abundance_percent": 80.1, "tests_on_radicals": {"with s-like spin": {"all_electron_a_in_HSE06_MHz": 375, "VASP's_error_percent": {"HSE06": 1, "r²SCAN": 2, "PBEsol": 4}}, "with pure p spin": {"all_electron_a_in_HSE06_MHz": -22.0, "VASP's_error_percent": {"HSE06": 99, "r²SCAN": -81, "PBEsol": 5}}, "VASP's_error_in_b_in_HSE06_percent": 2}}, "¹⁷O": {"I": "5/2", "γ/2π_MHz/T": -5.774, "Q_barn": -0.0256, "natural_abundance_percent": 0.038, "tests_on_radicals": {"with s-like spin": {"all_electron_a_in_HSE06_MHz": -275, "VASP's_error_percent": {"HSE06": 3, "r²SCAN": 15, "PBEsol": 6}}, "with pure p spin": {"all_electron_a_in_HSE06_MHz": -58.8, "VASP's_error_percent": {"HSE06": 5, "r²SCAN": 69, "PBEsol": 19}}, "VASP's_error_in_b_in_HSE06_percent": 2}}, "²⁵Mg": {"I": "5/2", "γ/2π_MHz/T": -2.608, "Q_barn": 0.199, "natural_abundance_percent": 10.0, "tests_on_radicals": {"with s-like spin": {"all_electron_a_in_HSE06_MHz": -177, "VASP's_error_percent": {"HSE06": 0, "r²SCAN": -6, "PBEsol": 0}}, "VASP's_error_in_b_in_HSE06_percent": 1}}}, "about_the_shells": "No symmetry was imposed on the runs. The approximate point group has those of the crystal's operations that keep the nearby atoms within 0.07 Å (0.2 Å in a flexible network, if its bonds match), and the main spins and their couplings within 15%, in HSE06 or on a mesh if one was run. Spins and tensors are averaged over it, since the supercell and its k-point often have less symmetry than the defect. Where they split like nuclei by more than that, the group found is too low. A shell is the nuclei of one element that lie about as far from the defect's middle and whose principal values match within about 5% of the largest, by symmetry or by chance. Its values are their mean, and its place, neighbours and axis are those of one of them. Only the defect's own atoms, those with the most spin and the most strongly coupled are given, and none that lies nearly as close to the defect's image in the next cell. The values are for one frozen structure, whose spin can be gathered on fewer atoms than ESR finds. A real centre that hops or tunnels between like distortions shows their average, and one on another of the host's sites may differ.", "approximate_point_group": "C1", "shells": [{"nucleus": "²³Na", "count": 1, "role": "the defect's own", "place_Å": "1.34 0.78 0.27", "from_the_nearest_atom_with_the_most_spin_Å": 2.27, "neighbours": "6 O at 2.20 to 2.28 Å", "spin_on_each_atom": {"HSE06": 0.003, "DD-PBE0": 0.003, "r²SCAN": 0.002, "PBEsol": 0.001}, "spin_in_its_sphere_in_HSE06": {"p": 0.001}, "isotropic_a_MHz": {"HSE06": -2.37, "DD-PBE0": -1.6, "r²SCAN": -3.33, "PBEsol": -2.64}, "axial_b_MHz": {"HSE06": 2.47, "DD-PBE0": 2.62, "r²SCAN": 1.92, "PBEsol": 1.47}, "principal_values_in_HSE06_MHz": [-4.87, -4.81, 2.57], "axis_of_b_in_HSE06": "0.05 1.00 0.01", "quadrupole_coupling_eQVzz/h_MHz": {"HSE06": -2.9, "DD-PBE0": -3.03, "r²SCAN": -2.5, "PBEsol": -2.09}, "η_in_HSE06": 0.24}, {"nucleus": "¹¹B", "count": 1, "role": "the defect's own", "place_Å": "-1.34 -0.78 -0.27", "from_the_nearest_atom_with_the_most_spin_Å": 2.96, "neighbours": "3 O at 1.38 to 1.41 Å and 3 Mg at 2.41 to 2.45 Å", "spin_on_each_atom": {"HSE06": -0.001, "DD-PBE0": -0.001, "r²SCAN": -0.001, "PBEsol": 0.0}, "isotropic_a_MHz": {"HSE06": -0.03, "DD-PBE0": -0.09, "r²SCAN": 0.02, "PBEsol": -0.08}, "core's_part_of_a_in_HSE06_MHz": 0.07, "axial_b_MHz": {"HSE06": 0.82, "DD-PBE0": 0.88, "r²SCAN": 0.68, "PBEsol": 0.54}, "principal_values_in_HSE06_MHz": [1.62, -0.95, -0.76], "axis_of_b_in_HSE06": "0.97 -0.19 0.17", "quadrupole_coupling_eQVzz/h_MHz": {"HSE06": 3.51, "DD-PBE0": 3.59, "r²SCAN": 3.47, "PBEsol": 3.19}, "η_in_HSE06": 0.07}, {"nucleus": "¹⁷O", "count": 1, "role": "the one with the most spin in HSE06", "place_Å": "1.49 -1.49 0.28", "neighbours": "4 Mg at 2.02 to 2.15 Å and 1 Na at 2.27 Å", "spin_on_each_atom": {"HSE06": 0.778, "DD-PBE0": 0.831, "r²SCAN": 0.647, "PBEsol": 0.498}, "spin_in_its_sphere_in_HSE06": {"s": 0.01, "p": 0.625}, "isotropic_a_MHz": {"HSE06": -36.9, "DD-PBE0": -42.4, "r²SCAN": -72.6, "PBEsol": -17.0}, "core's_part_of_a_in_HSE06_MHz": 97.5, "axial_b_MHz": {"HSE06": -116, "DD-PBE0": -123, "r²SCAN": -97.8, "PBEsol": -73.2}, "principal_values_in_HSE06_MHz": [-270, 79.7, 79.3], "axis_of_b_in_HSE06": "0.87 -0.49 -0.01", "quadrupole_coupling_eQVzz/h_MHz": {"HSE06": -14.9, "DD-PBE0": -15.9, "r²SCAN": -12.2, "PBEsol": -8.92}, "η_in_HSE06": 0.09}, {"nucleus": "¹⁷O", "count": 1, "place_Å": "3.41 -3.35 0.26", "from_the_nearest_atom_with_the_most_spin_Å": 2.68, "neighbours": "6 Mg at 2.10 to 2.17 Å", "spin_on_each_atom": {"HSE06": 0.133, "DD-PBE0": 0.107, "r²SCAN": 0.148, "PBEsol": 0.143}, "spin_in_its_sphere_in_HSE06": {"s": 0.003, "p": 0.117}, "isotropic_a_MHz": {"HSE06": -18.1, "DD-PBE0": -19.6, "r²SCAN": -23.6, "PBEsol": -9.94}, "core's_part_of_a_in_HSE06_MHz": 18.8, "axial_b_MHz": {"HSE06": -22.3, "DD-PBE0": -18.5, "r²SCAN": -24.3, "PBEsol": -22.2}, "principal_values_in_HSE06_MHz": [-62.7, 4.28, 4.22], "axis_of_b_in_HSE06": "0.71 -0.70 -0.01", "quadrupole_coupling_eQVzz/h_MHz": {"HSE06": -2.53, "DD-PBE0": -2.05, "r²SCAN": -2.68, "PBEsol": -2.36}, "η_in_HSE06": 0.22}, {"nucleus": "¹⁷O", "count": 1, "place_Å": "-0.73 -1.31 2.48", "from_the_nearest_atom_with_the_most_spin_Å": 3.14, "neighbours": "5 Mg at 2.02 to 2.06 Å", "spin_on_each_atom": {"HSE06": 0.021, "DD-PBE0": 0.014, "r²SCAN": 0.043, "PBEsol": 0.054}, "spin_in_its_sphere_in_HSE06": {"s": 0.001, "p": 0.019}, "isotropic_a_MHz": {"HSE06": -2.61, "DD-PBE0": -2.5, "r²SCAN": -5.6, "PBEsol": -2.56}, "core's_part_of_a_in_HSE06_MHz": 2.98, "axial_b_MHz": {"HSE06": -3.74, "DD-PBE0": -2.75, "r²SCAN": -7.14, "PBEsol": -8.33}, "principal_values_in_HSE06_MHz": [-10.1, 1.15, 1.11], "axis_of_b_in_HSE06": "-0.55 0.06 0.83", "quadrupole_coupling_eQVzz/h_MHz": {"HSE06": 0.8, "DD-PBE0": 0.82, "r²SCAN": 0.76, "PBEsol": 0.77}, "η_in_HSE06": 0.75}, {"nucleus": "²⁵Mg", "count": 1, "place_Å": "3.58 -1.24 0.28", "from_the_nearest_atom_with_the_most_spin_Å": 2.11, "neighbours": "6 O at 2.02 to 2.12 Å", "spin_on_each_atom": {"HSE06": 0.003, "DD-PBE0": 0.004, "r²SCAN": 0.002, "PBEsol": 0.003}, "spin_in_its_sphere_in_HSE06": {"s": -0.002, "p": 0.001, "d": 0.002}, "isotropic_a_MHz": {"HSE06": 5.03, "DD-PBE0": 4.54, "r²SCAN": 4.27, "PBEsol": 3.0}, "axial_b_MHz": {"HSE06": -0.81, "DD-PBE0": -0.89, "r²SCAN": -0.66, "PBEsol": -0.53}, "principal_values_in_HSE06_MHz": [5.84, 5.82, 3.41], "axis_of_b_in_HSE06": "1.00 -0.04 0.01", "quadrupole_coupling_eQVzz/h_MHz": {"HSE06": 3.03, "DD-PBE0": 3.67, "r²SCAN": 1.84, "PBEsol": 0.53}, "η_in_HSE06": 0.93}, {"nucleus": "²⁵Mg", "count": 1, "place_Å": "1.26 -3.49 0.28", "from_the_nearest_atom_with_the_most_spin_Å": 2.02, "neighbours": "6 O at 2.02 to 2.15 Å", "spin_on_each_atom": {"HSE06": -0.005, "DD-PBE0": -0.004, "r²SCAN": -0.005, "PBEsol": -0.003}, "spin_in_its_sphere_in_HSE06": {"s": -0.002, "p": -0.001}, "isotropic_a_MHz": {"HSE06": 3.66, "DD-PBE0": 3.55, "r²SCAN": 3.03, "PBEsol": 2.5}, "axial_b_MHz": {"HSE06": -0.4, "DD-PBE0": -0.45, "r²SCAN": -0.28, "PBEsol": -0.19}, "principal_values_in_HSE06_MHz": [4.1, 4.03, 2.85], "axis_of_b_in_HSE06": "0.00 1.00 0.00", "quadrupole_coupling_eQVzz/h_MHz": {"HSE06": -2.69, "DD-PBE0": -2.39, "r²SCAN": -3.75, "PBEsol": -4.59}, "η_in_HSE06": 0.91}, {"nucleus": "²⁵Mg", "count": 1, "place_Å": "1.32 -1.31 2.42", "from_the_nearest_atom_with_the_most_spin_Å": 2.15, "neighbours": "6 O at 2.05 to 2.15 Å", "spin_on_each_atom": {"HSE06": -0.004, "DD-PBE0": -0.004, "r²SCAN": -0.005, "PBEsol": -0.003}, "spin_in_its_sphere_in_HSE06": {"s": -0.001, "p": -0.001}, "isotropic_a_MHz": {"HSE06": 1.96, "DD-PBE0": 1.84, "r²SCAN": 2.14, "PBEsol": 2.04}, "axial_b_MHz": {"HSE06": -0.27, "DD-PBE0": -0.28, "r²SCAN": -0.2, "PBEsol": -0.17}, "principal_values_in_HSE06_MHz": [2.24, 2.22, 1.43], "axis_of_b_in_HSE06": "-0.11 0.11 0.99", "quadrupole_coupling_eQVzz/h_MHz": {"HSE06": 4.26, "DD-PBE0": 4.62, "r²SCAN": 3.33, "PBEsol": 2.36}, "η_in_HSE06": 0.21}], "agreement_between_methods": {"about": "Each is against HSE06. The overlap is 1 − Σ|s − s′|/Σ(|s| + |s′|) over all atoms, and is 1 where their spins are the same. The counts and the mean are over the shells above that have a principal value of 5 MHz or more in HSE06, and the mean is of the changes' sizes, in the principal value whose axis lies nearest to that of HSE06's largest.", "DD-PBE0": {"overlap_of_the_atoms'_spins": 0.95, "shells_with_the_same_sign_of_a": "4 of 4", "same_strongest_shell": true, "mean_change_in_the_largest_principal_value_percent": 11}, "r²SCAN": {"overlap_of_the_atoms'_spins": 0.87, "shells_with_the_same_sign_of_a": "4 of 4", "same_strongest_shell": true, "mean_change_in_the_largest_principal_value_percent": 32}, "PBEsol": {"overlap_of_the_atoms'_spins": 0.72, "shells_with_the_same_sign_of_a": "4 of 4", "same_strongest_shell": true, "mean_change_in_the_largest_principal_value_percent": 46}}, "host_crystal": {"space_group": "Fm-3m", "primitive_cell_Å": ["2.1019 -2.1019 0.0000", "-2.1019 0.0000 -2.1019", "2.1019 2.1019 0.0000"], "supercell_matrix": [[1, 4, 5], [-1, -2, 3], [3, -2, -1]], "nearest_image_Å": 12.6}, "run_times": ["a rough start in PBEsol or PBEsol+U, an HSE06 relaxation, and the couplings in HSE06 and then in the three other methods, in VASP (160 atoms): 4,119 s on 16 vCPUs (AMD EPYC)."]}